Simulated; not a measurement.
{"formula": "Na3PuBr7", "space_group": "Cm", "property": "relaxed structure and formation energy", "method": {"name": "r²SCAN+U (U = 1 eV on Pu)", "program": "dft", "known_error": "On 18 oxides and halides of Np and Pu in our tests, each left out of the fit of its elements' energies, it missed measured formation enthalpies by 0.04 eV per atom on average, but, partly against estimated enthalpies, it put some halides 0.05 to 0.27 too low."}, "notes": ["The values with spin–orbit coupling rest on a further run, with no atom moved and the spins started along c. All the others leave it out.", "The hull is built from a list of measured and predicted phases of these elements, in the same method. Most of those were relaxed by a learned potential and then loosely by DFT, which in a few left the potential's cell as it was.", "The energies of the metals with a U, and of O₂, F₂ and Cl₂, each have a shift that is fitted to measured formation enthalpies.", "The density takes Pu's mass number as 244.", "A label such as Na1 counts that element's sites, in the structure's order.", "The formation energy is relative to bcc Na, Pu's fitted energy and solid Br₂.", "Our list of phases has no other structure of this formula, so none was compared.", "The moments on plutonium are the spins alone, without the orbital moment, which opposes the spin and is usually as large or larger. The real moments on plutonium, and their order, may be quite different, or they may vanish.", "Plutonium has no stable isotope, so this crystal is radioactive.", "Its gap is called direct or indirect in the zone of the magnetic cell, which is twice as large as the crystal's primitive cell and folds its bands.", "The formation energy isn't corrected for spin–orbit coupling.", "In our tests on NpO₂ and PuO₂, the gap in r²SCAN+U was 0.9 to 1.4 eV too narrow (against the measured gaps in McCleskey et al., J. Appl. Phys. 113, 013515, 2013).", "r²SCAN+U can choose the wrong magnetic order, or give one to a crystal that really has none."], "caution": "Some of these results are doubtful; see the notes after them.", "structure": {"cell": {"a": 11.351, "b": 9.918, "c": 7.368, "beta": 108.36}, "sites": [["Na", "2a", 0, 0, 0], ["Na", "4b", 0.0851, 0.2767, 0.653], ["Pu", "2a", 0.5903, 0, 0.1678], ["Br", "2a", 0.0915, 0, 0.6939], ["Br", "2a", 0.4469, 0, 0.4098], ["Br", "2a", 0.7268, 0, 0.9054], ["Br", "4b", 0.2364, 0.3055, 0.3924], ["Br", "4b", 0.4439, 0.197, 0.9341]], "relaxed_in": "r²SCAN+U (U = 1 eV on Pu)", "before_relaxation": {"source": "a calculated one from the Alexandria database", "space_group": "Cm", "cell": {"a": 12.23, "b": 9.907, "c": 7.4, "beta": 109.05}, "sites": [["Na", "2a", 0, 0, 0], ["Na", "4b", 0.1071, 0.2796, 0.6785], ["Pu", "2a", 0.6089, 0, 0.1911], ["Br", "2a", 0.0965, 0, 0.7074], ["Br", "2a", 0.4715, 0, 0.4249], ["Br", "2a", 0.7442, 0, 0.9432], ["Br", "4b", 0.2443, 0.3022, 0.4113], ["Br", "4b", 0.4701, 0.1972, 0.959]]}}, "values": {"formation_energy_eV_per_atom": -1.65, "energy_above_hull_meV_per_atom": 65, "band_gap_eV": 0.87, "gap_is_direct": false, "least_direct_gap_eV": 0.89, "density_g_per_cm3": 3.68, "volume_Å3_per_atom": 35.79, "magnetic_order": "antiferromagnetic", "kind_of_order_is_decided_in_this_method": false, "net_moment_μB_per_formula_unit": 0.0, "band_gap_with_spin_orbit_eV": 1.03, "dimensions_of_bonding": 3, "is_polar": true, "nearest_neighbours_Å": {"Pu–Br": 2.74, "Na–Br": 2.76}, "neighbours": {"Na1": "4 Br (1 at 2.76, 1 at 2.96 and 2 at 3.08 Å) [NaBr₄, all to one side, with angles of 79, 89, 116 and 155°]", "Na2": "5 Br at 2.76 to 3.01 Å", "Pu": "6 Br at 2.74 to 2.83 Å [PuBr₆ octahedron, angles 86 to 93°]", "Br1": "3 Na at 2.76 Å", "Br2 and Br5": "1 Pu at 2.77 to 2.78 Å and 2 Na at 2.97 to 3.08 Å", "Br3": "1 Pu at 2.83 Å and 3 Na (1 at 2.96 and 2 at 3.01 Å)", "Br4": "1 Pu at 2.74 Å and 1 Na at 2.97 Å"}, "lowest_mixture_of_other_formulas": [{"formula": "Na2PuBr6", "space_group": "Pnnm", "share_of_atoms": 0.818, "formation_energy_eV_per_atom": -1.694, "structure_is_from": "Alexandria"}, {"formula": "NaBr", "space_group": "Fm-3m", "share_of_atoms": 0.182, "formation_energy_eV_per_atom": -1.807, "structure_is_from": "the Materials Project"}], "energy_above_that_mixture_meV_per_atom": 65}, "notes_on_the_results": {"notes": ["DFT reaches this structure both by itself and after a learned potential has taken the relaxation's first steps. No distortion of lower symmetry was looked for, except any that an order of spins or orbitals brings, so the crystal may be unstable against one.", "Through its 4 Br, Na1 shares edges with 2 Na, and corners with 2 Na (Na–Br–Na 118°) and 3 Pu. Through its 5 Br, Na2 shares edges with 2 Na and 2 Pu, and corners with 2 Na (Na–Br–Na 118 to 168°). Through its 6 Br, Pu shares edges with 4 Na, and corners with 3 Na.", "The magnetic order is undecided, since the lowest states are too close to rank with confidence. The spins lie 7.4 Å or more apart and hardly couple, so they would be paramagnetic at all but the lowest temperatures.", "Occupations of the f shells' natural orbitals, out of 1 for each spin, with U = 1 eV on Pu: Pu, majority 0.99 × 4, 0.24, 0.22, 0.10 and minority 0.11 × 2, 0.09, 0.03 × 3, 0.00. These 5f orbitals are found without spin–orbit coupling, which would mix them, so the real states are combinations of them.", "The electrons with a U may settle in several states, and this is the lowest that a search found in this cell."]}, "run_times": {"relaxation_and_ground_state": ["The learned potential PET-OMat, first guess at the structure, which DFT may not use (11 atoms): 12 s on 4 vCPUs (Intel Xeon).", "r²SCAN+U single point, 10 runs (spin-polarised): from 53 s (11 atoms, 24 k-points) to 94 s (11 atoms, 30 k-points) on 4 vCPUs, summing to 12 min.", "r²SCAN+U single point, 15 runs (spin-polarised): from 18 s (11 atoms, 4×4×4 k-mesh, light settings) to 2.4 min (11 atoms, 96 k-points) on 16 vCPUs (Intel Xeon), summing to 11 min.", "r²SCAN+U search for the lowest filling of the orbitals, 3 runs (spin-polarised, light settings): from 41 s (22 atoms, 4 k-points) to 86 s (11 atoms, 9 k-points) on 4 vCPUs (Intel Xeon), summing to 3.2 min.", "r²SCAN+U relaxation, 8 runs (spin-polarised): from 46 s (11 atoms, 24 k-points, 2 steps) to 11 min (22 atoms, 24 k-points, 18 steps) on 16 vCPUs (Intel Xeon), summing to 26 min.", "r²SCAN+U single point with band energies, 3 runs (22 atoms, spin-polarised): from 62 s (18 k-points, bands at 10 k-points) to 2.7 min (48 k-points, bands at 67 k-points) on 16 vCPUs (Intel Xeon), summing to 5.2 min.", "r²SCAN+U+SOC single point with band energies, 2 runs (22 atoms, 18 k-points): 5.8 min (bands at 10 k-points) and 41 min (with a search for the band edges over many further k-points) on 16 vCPUs (Intel Xeon).", "Together these used 25 vCPU-hours."]}}